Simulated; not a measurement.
{"formula": "SrBi2Nb2O9", "space_group": "Cmc2_1", "property": "doping limits", "method": {"name": "r²SCAN supercells of the charged native defects, at one k-point, corrected for their size, and set against HSE06's band edges", "program": "VASP 6.6.1, with our DFT code for the band edges and the permittivity, and pydefect 0.10.1 for the correction", "known_error": "Where two crystals' limits differed by 0.75 eV or more, the one with the lower value had reached the higher measured carrier density in 26 of 26 p-type pairs, mostly against three oxides, and 36 of 47 n-type ones, and in wide gaps the limits can be too hopeful by 0.7 eV or more."}, "notes": ["A limit is the Fermi level at which the first of these native defects costs nothing, and says nothing of whether a dopant dissolves or is shallow."], "structure": {"cell": {"a": 24.981, "b": 5.573, "c": 5.591}, "sites": [["Sr", "4a", 0, 0.25, 0], ["Bi", "8b", 0.1998, 0.2188, 0.078], ["Nb", "8b", 0.0835, 0.2504, 0.4966], ["O", "4a", 0, 0.297, 0.4636], ["O", "8b", 0.0675, 0.0188, 0.7378], ["O", "8b", 0.0847, 0.4754, 0.1987], ["O", "8b", 0.1567, 0.1833, 0.4613], ["O", "8b", 0.2501, 0.479, 0.2829]], "relaxed_in": "r²SCAN", "starting_structure": "a calculated one from the Materials Project"}, "values": {"host_band_gap_eV": 3.64, "p_type_limit_above_valence_band_eV": 1.75, "n_type_limit_below_conduction_band_eV": 0.49, "growth_for_these_limits": "the best for each doping"}, "ground_state": {"method": "r²SCAN", "program": "our DFT code", "energy_above_hull_meV_per_atom": 0, "magnetic_order": "none"}, "notes_on_the_results": {"notes": ["The limits are from vacancies of Sr, Bi, Nb and O; interstitial Sr, Bi, Nb and O; the antisites O on Sr, O on Nb, O on Bi, Sr on O, Nb on O, Nb on Sr, Nb on Bi, Bi on O, Bi on Sr, Sr on Nb, Sr on Bi and Bi on Nb. Of the sites of O, only three were calculated. Net charges are in brackets, with any spin. With its electrons paired, each is taken at its usual charges, or, if it has none, at growing charges of both signs, up to one that is too great for it, and beyond 4 only as far as its ions' full charges lead. Unpaired electrons are tried where one of those states has a level for them. A listed state needn't be the defect's stable one anywhere in the gap, and at a high charge may include carriers that the host traps beside it. The supercell has 112 atoms, and its images lie 11.2 Å apart. There, at one mean-value k-point, away from Γ, VASP relaxed 149 defect structures with PBEsol, and then, with r²SCAN, each defect's best at each charge that it held. A relaxation stops, often at its first step in the second functional, once it is predicted to gain under 4 meV more in the first or 8 meV in the second, and that gain is counted. One that runs out of steps may have up to 50 meV left. The size correction (after Kumagai and Oba) uses a static permittivity of 49 to 185 by axis.", "Aligned by the mean electrostatic potential, HSE06's valence-band top lies 0.58 eV below r²SCAN's, and its conduction-band bottom 0.26 eV above r²SCAN's, whose gap is 2.80 eV with the supercell's settings. These values leave out spin–orbit coupling, which widens the ground state's gap by 0.02 eV. HSE06 can make a gap this wide too narrow, and both limits too hopeful. In our tests the limits were up to 0.7 eV too hopeful in main-group oxides and nitrides, and the gaps fell shortest in salts, while those of titanates and a tantalate were about right. The chemical potentials are bounded by the crystal's competing phases, calculated in our DFT code with r²SCAN at 0 K, and by O₂ at 1000 K and 1 bar, with free energies from CODATA and the NIST-JANAF tables. Any lower form of its own formula is ignored.", "p-type limit: 1.75 eV, counted from the valence-band top into the gap. With the Fermi level there, Bi on Sr (+) costs nothing. This is in the growth that favours p-type doping most, with chemical potentials, counted from the elements at 0 K, of −5.61 eV for Sr, −1.56 eV for Bi, −8.16 eV for Nb and −1.10 eV for O, in equilibrium with O₂ gas at 1000 K and 1 bar, solid Bi₂O₃ from the Materials Project and solid Sr₅Nb₄O₁₅ from the Materials Project.", "In that growth, with the Fermi level at the valence-band top, the formation energies, in the order in which the donors would pin it, are −1.75 eV for Bi on Sr (+), −2.77 eV for the O vacancy (2+), −8.62 eV for Nb on O (7+), −5.90 eV for interstitial Nb (5+), −5.77 eV for Bi on O (5+), −5.32 eV for interstitial Bi (5+), −2.90 eV for Nb on Sr (3+), −3.64 eV for interstitial Bi (4+, spin 1/2), −5.28 eV for Nb on O (6+, spin 1/2), −2.21 eV for interstitial Bi (3+), −3.45 eV for Sr on O (5+, spin 1/2), −2.69 eV for Sr on O (4+), −1.31 eV for Nb on Bi (2+), −2.44 eV for Bi on O (4+, spin 1/2), −2.28 eV for Nb on O (5+), −0.03 eV for interstitial Sr (3+, spin 1/2), 0.08 eV for interstitial Sr (2+), 0.24 eV for Bi on O (3+), 0.62 eV for Sr on O (3+, spin 1/2), 1.83 eV for Nb on O (4+, spin 1/2), 3.43 eV for O on Bi (3+), 3.24 eV for Bi on O (2+, spin 1/2), 5.41 eV for Nb on O (3+, spin 1), 3.98 eV for O on Bi (2+, spin 1/2), 4.06 eV for Sr on O (2+), 3.54 eV for O on Sr (+, spin 1/2), 7.60 eV for Nb on O (2+, spin 1/2), 5.05 eV for O on Bi (+), 6.16 eV for Bi on O (+) and 10.75 eV for Nb on O (+). Bi on Sr (+) has 9 O at 2.25 to 3.18 Å, where Sr had 10 O at 2.53 to 3.05 Å (of which 1 O is now 3.28 Å away).", "n-type limit: 0.49 eV, counted from the conduction-band bottom into the gap. With the Fermi level there, the Sr vacancy (2−) and Sr on Bi (−) cost nothing. This is in the growth that favours n-type doping most, with chemical potentials, counted from the elements at 0 K, of −4.89 eV for Sr, 0.00 eV for Bi, −4.66 eV for Nb and −2.30 eV for O, in equilibrium with elemental Bi and solid Sr₂Nb₂O₇ from the Materials Project.", "In that growth, with the Fermi level at the conduction-band bottom, the formation energies, in the order in which the acceptors would pin it, are −0.98 eV for the Sr vacancy (2−), −0.49 eV for Sr on Bi (−), −1.19 eV for O on Sr (4−), −0.53 eV for Bi on Nb (2−), −1.01 eV for the Bi vacancy (4−, spin 1/2), −1.24 eV for the Nb vacancy (5−), −0.70 eV for the Bi vacancy (3−), −0.78 eV for O on Bi (6−, spin 1/2), −0.60 eV for O on Bi (5−), −0.27 eV for Sr on Nb (3−), −0.09 eV for interstitial O (2−), 0.96 eV for the Nb vacancy (4−, spin 1/2), 0.90 eV for O on Sr (3−, spin 1/2), 1.28 eV for O on Bi (4−, spin 1/2), 2.01 eV for O on Nb (5−), 2.82 eV for O on Nb (4−, spin 1/2), 3.32 eV for O on Bi (3−), 2.25 eV for Sr on Nb (2−, spin 1/2), 1.17 eV for Bi on Nb (−, spin 1/2), 2.34 eV for O on Sr (2−), 5.00 eV for Bi on O (3−, spin 1), 5.22 eV for O on Nb (3−), 1.74 eV for interstitial O (−, spin 1/2), 4.78 eV for O on Bi (2−, spin 1/2), 5.21 eV for Bi on O (2−, spin 1/2), 6.55 eV for O on Nb (2−, spin 1/2), 4.58 eV for O on Sr (−, spin 1/2), 5.48 eV for Bi on O (−), 6.34 eV for O on Bi (−) and 9.41 eV for O on Nb (−). Around the Sr vacancy (2−), its 10 nearest O (at first 2.53 to 3.05 Å away) move about 0.1 Å outwards.", "O on Sr (2+), O on Nb (+), Bi on Sr (3+) and Bi on Sr (2+) are left out, since each doesn't hold that charge here, and takes electrons from the valence band or from distant atoms. O on Nb (7−), O on Nb (6−), Sr on O (2−), Sr on O (−) and Nb on O (−) are left out, since each doesn't hold that charge here, and gives electrons to the conduction band or to distant atoms. Whether a defect holds a charge was tested only in PBEsol or r²SCAN, so a state that is left out might be held with the Fermi level between r²SCAN's band edge and HSE06's. A hole or an electron in a wide orbital that is made of a band's own states is taken to move with that band's edge from r²SCAN to HSE06. The formation energies above include that change, which is 0.58 eV for interstitial Sr (3+, spin 1/2), 0.53 eV for Sr on O (2+), 0.26 eV for Sr on O (3+, spin 1/2), 0.26 eV for Nb on O (4+, spin 1/2), 0.26 eV for Nb on O (6+, spin 1/2), 0.26 eV for Bi on O (4+, spin 1/2), 0.26 eV for the Bi vacancy (4−, spin 1/2), 0.26 eV for O on Bi (6−, spin 1/2), 0.53 eV for Bi on O (3−, spin 1) and 0.26 eV for Bi on O (2−, spin 1/2).", "The remaining notes are on the crystal's structure and ground state.", "Without spin–orbit coupling, a wide gap in r²SCAN of an oxide of Bi is typically within about 10% of the measured edge of absorption."]}, "run_times": {"this_property": ["Our DFT code, r²SCAN single point (28 atoms, 36 k-points): 16 s on 4 vCPUs (Intel Xeon 6975P-C).", "Our DFT code, HSE06 single point (28 atoms, 36 k-points): 2.2 min on 16 vCPUs (AMD EPYC).", "Our DFT code, HSE06 single point with band energies (28 atoms, 36 k-points, bands at 1 k-point): 3.3 min on 16 vCPUs (AMD EPYC).", "Our DFT code, r²SCAN single point with band energies (28 atoms, 72 k-points, bands at 4 k-points): 15 s on 16 vCPUs (AMD EPYC).", "Our DFT code, r²SCAN DFPT Γ-point phonons, permittivity and Born charges with their ground state (28 atoms, 48 k-points, further k-points of its own for the field's response): 3.0 min on 16 vCPUs (AMD EPYC).", "pydefect, finite-size charge corrections, 210 runs: 2 to 4 s each on 4 vCPUs, summing to 9.7 min.", "Its runs, timed or not, include those on the perfect crystal, and any on an element, but not those behind its hull of competing phases."]}}